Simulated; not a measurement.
{"formula": "C8H12N2O3", "space_group": "P2_1", "property": "refractive index and optical absorption", "method": {"name": "r²SCAN+rVV10 by independent particles, moved to HSE06's gap, without excitons, local fields, phonons or spin–orbit coupling", "program": "dft", "known_error": "In our tests on three crystals of molecules or rare-gas atoms the refractive index was 6 to 9% too high, partly because their relaxed cells are denser than the measured ones."}, "notes": ["The onsets rest on HSE06's gap, which is too narrow in such crystals, and leave out excitons, which lower a real edge and so take back much of that error, or reverse it. In our two tests, that gap lay 0.3 and 0.4 eV above the measured edge of absorption.", "The remaining notes are on the crystal's structure and ground state.", "In a crystal of molecules, the gap in r²SCAN+rVV10 was typically 35 to 45% narrower than by G₀W₀ in our tests."], "values": {"refractive_index_at_long_wavelengths": 1.65, "electronic_permittivity": 2.72, "refractive_index_at_589_nm": 1.66, "refractive_index_at_589_nm_by_polarisation": {"at 35° from c": 1.61, "along b": 1.67, "at 25° from a": 1.7}, "birefringence_at_long_wavelengths": 0.089, "birefringence_at_589_nm": 0.093, "abbe_number": 69, "onset_of_direct_absorption_at_1_per_μm_eV": 7.04, "onset_above_band_gap_eV": 0.2, "onset_of_direct_absorption_at_10_per_μm_eV": 7.5, "direct_absorption_at_589_nm_per_μm": 0, "efficiency_of_an_ideal_solar_cell_0.5_μm_thick_by_direct_absorption_percent": 0.0}, "structure": {"cell": {"a": 6.326, "b": 8.57, "c": 7.054, "beta": 99.99}, "sites": [["C", "2a", 0.0015, 0, 0.3456], ["C", "2a", 0.1176, 0.518, 0.1591], ["C", "2a", 0.2762, 0.4374, 0.3159], ["C", "2a", 0.2974, 0.5583, 0.4806], ["C", "2a", 0.2953, 0.746, 0.0212], ["C", "2a", 0.3687, 0.6845, 0.355], ["C", "2a", 0.4556, 0.1073, 0.7354], ["C", "2a", 0.4798, 0.1732, 0.9399], ["H", "2a", 0.0474, 0.0111, 0.8161], ["H", "2a", 0.0287, 0.7014, 0.5035], ["H", "2a", 0.0651, 0.7636, 0.2115], ["H", "2a", 0.1265, 0.4764, 0.015], ["H", "2a", 0.2379, 0.3168, 0.3447], ["H", "2a", 0.1984, 0.7161, 0.883], ["H", "2a", 0.3016, 0.8722, 0.038], ["H", "2a", 0.2959, 0.1205, 0.6507], ["H", "2a", 0.3584, 0.2618, 0.9477], ["H", "2a", 0.3974, 0.8017, 0.4128], ["H", "2a", 0.4278, 0.5271, 0.5973], ["H", "2a", 0.4604, 0.0817, 0.0427], ["O", "2a", 0.0892, 0.3667, 0.6939], ["O", "2a", 0.1708, 0.045, 0.2941], ["O", "2a", 0.4852, 0.4425, 0.2636], ["N", "2a", 0.1038, 0.6001, 0.5492], ["N", "2a", 0.1902, 0.6868, 0.1804]], "relaxed_in": "r²SCAN+rVV10", "starting_structure": "a measured one from the Crystallography Open Database"}, "ground_state": {"method": "r²SCAN+rVV10", "program": "dft", "energy_above_hull_meV_per_atom": 180, "magnetic_order": "none"}, "notes_on_the_results": {"notes": ["Every transition is moved up by 1.17 eV, which makes the least direct gap 6.84 eV, as in HSE06. That is also its band gap.", "The transition across r²SCAN+rVV10's least direct gap, at Γ, is weak: its Kane energy 2|p|²/m is 0.08 eV, as a mean over polarisations. That is summed over the 2 transitions within about 0.03 eV of the lowest. The first transition at that point whose mean Kane energy is 1 eV or more lies 1.02 eV higher.", "Some polarisation reaches 1 per μm at 7.01 eV, and at 7.16 eV all of them do, a spread of 0.15 eV. The first polarisation lies at 13° from a and the last at 31° from c, 82° apart.", "Up to 14 eV, the mean ε₂, smoothed by 0.1 eV, has a peak of 1.8 at 8.5 eV.", "The remaining notes are on the crystal's structure and ground state.", "Its volume ends 5% smaller than in the measured structure from which it began. The calculation leaves out thermal and zero-point expansion."]}, "run_times": {"this_property": ["HSE06 single point with band energies (50 atoms, 20 k-points, bands at 6 k-points): 29 s on 16 vCPUs (Intel Xeon).", "r²SCAN+rVV10 single point with independent-particle optics (50 atoms, 48 k-points, 24-point k-mesh for the optics, 182 bands, k·p interpolation between the k-points): 41 s on 16 vCPUs (Intel Xeon).", "r²SCAN+rVV10 single point with independent-particle optics (50 atoms, 48 k-points, 1 k-point for the optics, 79 empty bands): 28 s on 16 vCPUs (Intel Xeon).", "Together these used 26 vCPU-minutes."]}}